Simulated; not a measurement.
{"formula": "Sn5W8O22", "space_group": "P6_3/m", "property": "point defect", "of": {"defect": "C on O's site", "site": ["O", "12i", 0.1336, 0.72, 0.0029]}, "method": {"name": "HSE06 supercell at one k-point, with the atoms held where r²SCAN left them after a search in PBEsol, and corrected for its size", "program": "VASP 6.6.1, with our DFT code for the band gap and the permittivities, and pydefect 0.10.1 for the correction"}, "notes": ["Only the nearest neighbours are listed, so longer bonds may be left out.", "The remaining notes are on the crystal's structure and ground state.", "The gap in r²SCAN is typically 20 to 30% too narrow, by our tests."], "caution": "Some of these results are doubtful; see the notes after them.", "values": {"host_band_gap_eV": 2.36, "stable_charges": null, "transition_levels": [{"charges": "+2/0", "above_valence_band_eV": null, "below_conduction_band_eV": null}, {"charges": "0/-2", "above_valence_band_eV": null, "below_conduction_band_eV": null}]}, "structure": {"cell": {"a": 7.735, "c": 18.634}, "sites": [["Sn", "4f", "1/3", "2/3", 0.0681], ["Sn", "6h", 0.1153, 0.3109, 0.25], ["W", "4f", "1/3", "2/3", 0.6702], ["W", "12i", 0.0561, 0.2225, 0.5599], ["O", "2a", 0, 0, 0.25], ["O", "6h", 0.4656, 0.1657, 0.25], ["O", "12i", 0.0563, 0.2334, 0.1224], ["O", "12i", 0.1219, 0.465, 0.6246], ["O", "12i", 0.1336, 0.72, 0.0029]], "relaxed_in": "r²SCAN", "starting_structure": "a calculated one from the Open Quantum Materials Database"}, "ground_state": {"method": "r²SCAN", "program": "our DFT code", "energy_above_hull_meV_per_atom": 6, "magnetic_order": "none"}, "notes_on_the_results": {"notes": ["Charges from +2 to −2 were calculated, in a supercell of 210 atoms whose images lie 13.4 Å apart. There, at one mean-value k-point, away from Γ, VASP relaxed 16 defect structures with PBEsol, and then, with r²SCAN, the best at each charge that the defect held. A relaxation stops, often at its first step in the second functional, once it is predicted to gain under 4 meV more in the first or 8 meV in the second, and that gain is counted. One that runs out of steps may have up to 50 meV left. The size correction (after Kumagai and Oba) uses a static permittivity of 16 to 25 by axis. Of three sites it is on the one that is lowest at a charge of −2, by 0.55 and 1.27 eV in PBEsol. Its other charges were started only there, and on another site its levels may differ. Of the five sites that O has, only three were calculated.", "VASP then ran HSE06 on four of the defect's structures and on the perfect cell, with the atoms held. Those are the states that were stable in r²SCAN or might become so, and the hybrid hasn't tested any other charge. The valence-band top is the perfect cell's highest level, moved by r²SCAN's step from its k-point to the true top, and the gap of 2.4 eV is HSE06's by our DFT code. These values leave out spin–orbit coupling, which narrows the ground state's gap by 0.07 eV.", "As the Fermi level rises through the gap, the defect's charge seems to go from +2 to 0, then −2. (+2/0) isn't settled, and came out 0.74 eV above the valence-band top and 1.61 eV below the conduction-band bottom. It takes more than one electron at once (negative U), and there the charge +1 lies 0.57 eV higher. (0/−2) isn't settled: at a charge of −1, the search for a trapped hole found only one that has at most a quarter of its orbital on any one atom, and whose depth this method can't give. Such a carrier can still be a small polaron that one atom shares with its neighbours. By r²SCAN or r²SCAN+rVV10, with the self-interaction taken out, most that we examined had over two thirds of their orbital on seven atoms. Whatever that state's energy, the charges 0 and −2 cross 0.87 eV above the valence-band top and 1.48 eV below the conduction-band bottom. The charge of 0 may not be stable at all, since the state at a charge of −1 may lie lower.", "Counting from the valence-band top, the study from r²SCAN's energies, in the same gap, has (+2/0) at 0.55 eV; (0/−2) unsettled at 0.94 eV. Not all of that study's levels are settled.", "At a charge of −2, it has 2 W at 1.96 Å and 1 Sn at 2.12 Å, where O had 2 W at 2.00 to 2.03 Å and 1 Sn at 2.16 Å. At a charge of 0, it has 2 W at 1.92 Å and 1 Sn at 2.29 Å, where O had 2 W at 2.00 to 2.03 Å and 1 Sn at 2.16 Å. At a charge of +2, it has 1 O at 1.38 Å and 2 W at 1.97 to 2.07 Å, where O had 2 W at 2.00 to 2.03 Å and 1 Sn at 2.16 Å (of which 1 Sn is now 3.02 Å away), and lies 1.2 Å off the site."], "on_the_method": {"known_error": "Only two deep acceptors' levels were checked, which were 0.06 and 0.13 eV deeper than measured."}}, "run_times": {"this_property": ["Our DFT code, HSE06 single point with band energies (70 atoms, 9 k-points, bands at 1 k-point): 3.8 min on 32 vCPUs (AMD EPYC).", "Our DFT code, r²SCAN single point with band energies (70 atoms, 32 k-points, bands at 4 k-points): 19 s on 16 vCPUs (AMD EPYC).", "Our DFT code, r²SCAN DFPT Γ-point phonons, permittivity and Born charges with their ground state (70 atoms, 32 k-points, further k-points of its own for the field's response): 17 min on 16 vCPUs (AMD EPYC).", "pydefect, finite-size charge corrections, 48 runs: 2 to 15 s each on 4 vCPUs, summing to 4.2 min.", "Its runs, timed or not, include those on the perfect crystal, and the semilocal search for the defect's structures."]}}